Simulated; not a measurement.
{"formula": "MnAu3", "space_group": "I4/mmm", "property": "Mössbauer parameters", "of": {"nucleus": "197Au"}, "method": {"name": "r²SCAN", "program": "dft", "known_error": "Those of linear gold(I) were 11 to 38% too small, and those of square-planar gold(III) up to 1.9 mm/s off, most of all where the measured one is near zero. These runs use the DFT code's usual PAW data, as the ground state did."}, "notes": ["The hyperfine field rests on the calculated magnetic order, leaves out its orbital and dipolar parts, which can be as large, and isn't given as a value. It has hardly been tested at this nucleus, and may be several times off.", "Spin–orbit coupling is left out, which can move the gradients at and beside Au. In our tests it moved some heavy elements' by next to nothing, and Bi's in Bi₂Se₃ by over half.", "The gradients are those of the magnetic state, whose order, uneven filling of the orbitals or slight distortion can give a site a gradient or an asymmetry that the structure's symmetry forbids.", "The remaining notes are on the crystal's structure and ground state.", "r²SCAN can give a metal moments that are too large, or that the real one lacks, and can choose the wrong order."], "caution": "Some of these results are doubtful; see the notes after them.", "values": {"sites": {"Au1": {"isomer_shift_mm_per_s": null, "quadrupole_splitting_mm_per_s": -0.84, "Vzz_1e21_V_per_m2": -7.89, "asymmetry": 0.2, "Vzz_axis": "along c", "contact_hyperfine_field_T": null}, "Au2": {"isomer_shift_mm_per_s": null, "quadrupole_splitting_mm_per_s": 0.22, "Vzz_1e21_V_per_m2": 2.05, "asymmetry": 0.28, "Vzz_axis": "at 45° to its shortest bond (to Mn)", "contact_hyperfine_field_T": null}}}, "structure": {"cell": {"a": 4.091, "c": 8.123}, "sites": [["Mn", "2a", 0, 0, 0], ["Au", "2b", 0, 0, 0.5], ["Au", "4d", 0, 0.5, 0.25]], "relaxed_in": "r²SCAN", "starting_structure": "a calculated one from the Alexandria database"}, "ground_state": {"method": "r²SCAN", "program": "dft", "energy_above_hull_meV_per_atom": 16, "magnetic_order": "antiferromagnetic"}, "notes_on_the_results": {"notes": ["The parameters are for atoms at rest. Velocities are for the γ ray of 77.3 keV. The splitting has the sign of eQVzz, for the ground level's tabulated quadrupole moment Q of +547 mb (Stone, IAEA, INDC(NDS)-0833, 2021). A site's number counts its element's sites in the structure's order.", "At Au1 the isomer shift comes out as +1.07 mm/s.", "At Au1 the calculation gives a contact hyperfine field of zero.", "At Au2 the isomer shift comes out as +1.12 mm/s.", "At Au2, a coarser mesh of k-points changes the quadrupole splitting by 0.01 mm/s.", "At Au2 the calculation gives a contact hyperfine field of size 50.1 T.", "By Löwdin's projections in the DFT code, Au1's d orbitals hold 9.75 electrons, and dxy + dx²−y² − (dxz + dyz)/2 − dz² is −0.01, with z along the axis of Vzz; Au2's d orbitals hold 9.74 electrons, and dxy + dx²−y² − (dxz + dyz)/2 − dz² is 0.00, with z along the axis of Vzz. These counts move charge from anions to cations, so they compare only between sites with like neighbours, and to about 0.03 electron. A positive imbalance makes Vzz more positive, but uneven p orbitals, which aren't counted, often outweigh it.", "The isomer shift is against a source in Pt, from the density at the nucleus by a straight line that is fitted to the measured shifts of 12 sites. It misses those by nearly a fifth of their range, so the shift isn't given as a value.", "The remaining notes are on the crystal's structure and ground state.", "Another structure of this formula, one from OQMD in space group Pmmn, lies 6 meV per atom below the crystal.", "In its magnetic order, a distortion strains the crystal by up to 0.5%, which is averaged out in the structure that is given."]}, "run_times": {"this_property": ["r²SCAN single point with electric field gradients (8 atoms, 2,880 k-points, spin-polarised): 6.1 min on 16 vCPUs (Intel Xeon).", "r²SCAN single point with electric field gradients on a coarser k-mesh as a check (8 atoms, 1,512 k-points, spin-polarised): 45 s on 16 vCPUs (Intel Xeon).", "r²SCAN single point (8 atoms, 1,600 k-points, spin-polarised): 66 s on 16 vCPUs (AMD EPYC).", "Together these used 2.1 vCPU-hours."]}}